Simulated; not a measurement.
{"formula": "SrZn2As2", "space_group": "P-3m1", "property": "point defect", "of": {"defect": "Zn on Sr's site"}, "method": {"name": "r²SCAN supercell at one k-point, searched from several starting structures in PBEsol, corrected for its size, and set against HSE06's band edges", "program": "VASP 6.6.1, with our DFT code for the band edges and the permittivity, and pydefect 0.10.1 for the correction", "known_error": "This sort of defect wasn't checked systematically, but donors' levels deeper than 0.1 eV were 0.4 eV from measured ones on average, and anion vacancies' 0.6 eV; formation energies were 0.5 eV off for Schottky and Frenkel pairs, nearly all in halides, and a like calculation of neutral oxygen vacancies was 0.8 eV off."}, "notes": ["Charges from +2 to −2 were calculated, in a supercell of 50 atoms whose images lie 10.3 Å apart. There, at one mean-value k-point, away from Γ, VASP relaxed 20 defect structures with PBEsol, and then, with r²SCAN, the best at each charge that the defect held. A relaxation stops, often at its first step in the second functional, once it is predicted to gain under 4 meV more in the first or 8 meV in the second, and that gain is counted. One that runs out of steps may have up to 50 meV left. The size correction (after Kumagai and Oba) uses a static permittivity of 17 to 20 by axis."], "caution": "Some of these results are doubtful; see the notes after them.", "values": {"host_band_gap_eV": 1.14, "stable_charges": [0, -2], "further_charges_may_be_stable": true, "transition_levels": [{"charges": "0/-2", "above_valence_band_eV": 1.0, "below_conduction_band_eV": 0.14}], "formation_energy_with_fermi_level_at_valence_band_top_eV": {"0": 0.61, "-1": 1.63, "-2": 2.62}, "formation_energy_with_fermi_level_in_mid_gap_eV": 0.61, "growth_for_these_energies": {"favours_the_defect": "most", "chemical_potentials_from_elements_at_0_K_eV": {"Zn": 0.0, "Sr": -2.98}, "in_equilibrium_with": ["solid Zn₃As₂ from the Materials Project"]}, "opposite_growth": {"chemical_potentials_from_elements_at_0_K_eV": {"Zn": -0.1, "Sr": -1.79}, "in_equilibrium_with": ["solid Sr₂ZnAs₂ (structure by analogy)"], "adds_to_formation_energy_eV": 1.28}, "capture_of_a_carrier": {"charge_before": -2, "captures": "hole", "zero_phonon_line_eV": 0.99, "relaxation_energy_eV": 0.19, "mean_phonon_energy_meV": 16, "huang_rhys_factor": 11.8, "classical_barrier_to_nonradiative_capture_eV": 0.86, "emission_peak_if_radiative_eV": 0.8, "emission_width_at_300_K_eV": 0.23}}, "structure": {"cell": {"a": 4.214, "c": 7.271}, "sites": [["Sr", "1a", 0, 0, 0], ["Zn", "2d", "1/3", "2/3", 0.3713], ["As", "2d", "1/3", "2/3", 0.7278]], "relaxed_in": "r²SCAN", "starting_structure": "a calculated one from the Materials Project"}, "ground_state": {"method": "r²SCAN", "program": "our DFT code", "energy_above_hull_meV_per_atom": 0, "magnetic_order": "none"}, "notes_on_the_results": {"notes": ["Aligned by the mean electrostatic potential, HSE06's valence-band top lies 0.19 eV below r²SCAN's, and its conduction-band bottom 0.24 eV above r²SCAN's, whose gap is 0.71 eV with the supercell's settings. Unless it is said below, a deep level stays put while those edges move, so its depth changes by that edge's shift.", "The level (0/−2) takes more than one electron at once, but there the charge −1 lies 0.02 eV higher, so near that a negative U isn't shown.", "At a charge of 0, it has 3 As at 2.52 to 2.55 Å and 3 Zn at 2.83 to 3.74 Å, where Sr had 6 As at 3.14 Å and 6 Zn at 3.63 Å (of which 3 Zn are now 3.87 to 4.67 Å away and 3 As are now 3.86 to 4.04 Å away), and lies 1.2 Å off the site. At a charge of −2, it has 6 As at 2.94 to 3.18 Å and 6 Zn at 3.61 Å, where Sr had 6 As at 3.14 Å and 6 Zn at 3.63 Å.", "At a charge of −2 the defect can capture a hole from the valence-band top, which frees 0.99 eV. The atoms then move, by 2.9 amu^½ Å in mass-weighted distance, and give 0.19 eV to phonons, so the emission peaks at 0.80 eV. Of that relaxation, 0.07 eV is the correction for the cell's size, mostly for the ions' polarisation beyond it. The motion and its forces are only those within the cell. By the forces that set off that motion, the phonons' mean energy is 16 meV, and so the Huang–Rhys factor is 12. That makes the band 0.13 eV wide at half its height in the cold, and 0.23 eV at 300 K. The two states' parabolas cross 0.86 eV up, which is the classical barrier to capture without light. Any error in HSE06's gap passes into these energies. This capture is at the level (−1/−2), 0.99 eV above the valence-band top and 0.16 eV below the conduction-band bottom. That isn't among the levels above, since the state at a charge of −1 misses being stable by 0.02 eV where it comes nearest. In that state, with one unpaired electron and 44% of the atoms' spin on one Zn, it has 6 As at 3.04 to 3.10 Å and 6 Zn at 3.63 to 3.66 Å, where Sr had 6 As at 3.14 Å and 6 Zn at 3.63 Å. Stiff modes rule the phonons' mean energy, so the Huang–Rhys factor is a lower bound. In our tests in GaN, this method's emission peaks were 0.15 to 0.9 eV too low.", "That near the conduction-band bottom, and at so high a charge, (0/−2) may not lie in the gap at all, given the error of the correction for the cell's size.", "With the Fermi level at the valence-band top, the formation energy is 1.88 eV at a charge of +2. By these runs that charge is never stable, and in a larger cell the defect may not keep it.", "The level (0/−2) lies inside r²SCAN's own conduction band, and would leave the gap if it moved with that edge to HSE06's. An electron that might trap itself beside it wasn't sought. Only the nearest neighbours are listed, so longer bonds may be left out.", "The remaining notes are on the crystal's structure and ground state.", "Learned potentials relaxed some other structures of this formula and put them higher, and DFT didn't calculate them, so one may still be lower.", "At its size, the gap in r²SCAN is typically 20 to 40% too narrow, by our tests, and can be under half the real one."]}, "run_times": {"this_property": ["Our DFT code, r²SCAN single point (5 atoms, 144 k-points): 5 s on 4 vCPUs (Intel Xeon 6975P-C).", "Our DFT code, HSE06 single point with band energies (5 atoms, 196 k-points, bands at 2 k-points): 94 s on 16 vCPUs (AMD EPYC 7R43).", "Our DFT code, r²SCAN single point with band energies (5 atoms, 196 k-points, bands at 4 k-points): 3 s on 4 vCPUs (Intel Xeon 6975P-C).", "Our DFT code, r²SCAN DFPT Γ-point phonons, permittivity and Born charges with their ground state (5 atoms, 375 k-points, further k-points of its own for the field's response): 43 s on 16 vCPUs (AMD EPYC).", "pydefect, finite-size charge corrections, 22 runs: 2 to 4 s each on 4 vCPUs, summing to 62 s.", "Its runs, timed or not, include those on the perfect crystal, and any on an element, but not those behind its hull of competing phases."]}}